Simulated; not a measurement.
{"material": "amorphous SiO₂/largely crystalline HfO₂ with an oxide layer of 50% Ra and 50% Th", "family": "dipole layers between amorphous silica and largely crystalline hafnia", "design": {"dopant": "Ra", "codopant": "Th", "share": 50}, "added_cations_1e14_per_cm2": {"Ra": 3.63, "Th": 3.63}, "method": "Learned potentials made this structure. NEP89 quenched the two films, and PET-MAD relaxed them, and then, with every mass set to 25 u, melted the middle of the stack at 5000 K, held it at 3200 K for 4.5 ps, cooled it to 1400 K in 9 ps and then to 100 K, and relaxed it. r²SCAN at 500 eV (PAW, Γ point, dipole correction) then relaxed it for up to 12 steps, towards 0.12 eV/Å. Atoms tagged 0 stayed where the potentials put them, and those tagged 2 moved as one body. The undoped stacks' and crystalline oxides' values were calculated beforehand in the DFT code, with the same PAW files. A threshold shift is the vacuum step of a blank, which is the same stack with a layer of HfO₂, less this stack's.", "check_against_measurements": "This method missed its check: for six elements, differences between mean shifts were 0.32 V off, where 0.25 was allowed and predicting no change gives 0.44. That supports a large change's direction, and not its size. The other quantities are unchecked. No measured shift was compared for Ra. No measured shift was compared for Th.", "limits": "There is no silicon channel, gate metal or fixed charge, and the layer was put at the interface by hand. The potentials have no explicit long-range electrostatics. PET-MAD's energies favour large dipoles more than r²SCAN's do, so it probably exaggerates differences between layers. The slab's free faces can set its gap. The melt's height is fixed by an assumed volume for each oxide, which the added thickness mostly repeats.", "note": "This is one small glass. Its step scatters from glass to glass by 0.6 to 1.2 V, depending on the layer, so only the mean of many is a prediction. A state's shares are as the DFT code divides it among the atoms, and another division would give other shares.", "zero_of_the_shifts": "The blank only adds HfO₂ to HfO₂, which should shift nothing, yet its vacuum step lies 0.26 ± 0.05 V from that of the stack with no layer, for an unknown cause. So the zero of these shifts is unsure by about that much, and those from the blank were mostly more negative than the measured ones.", "threshold_shift_of_all_cells_V": {"mean": -0.759, "standard_error": 0.076, "cells": 128, "mean_from_the_stack_with_no_layer": -0.494}, "r2SCAN": {"vacuum_step_hafnia_less_silica_eV": 0.797, "slab_gap_eV": 3.797, "highest_filled_state_shares": {"Si": 0.0, "O": 0.94, "Hf": 0.05, "Ra": 0.0, "Th": 0.01}, "lowest_empty_state_shares": {"Si": 0.1, "O": 0.6, "Hf": 0.04, "Ra": 0.07, "Th": 0.2}, "threshold_shift_V": -1.194, "largest_force_left_eV_per_angstrom": 0.083, "dopants": {"Ra": {"effective_coordination_number": 7.09, "oxygen_bond_angstrom": 2.836, "share_of_its_oxygens_on_Si": 0.38, "share_of_its_oxygens_on_Hf": 0.62}, "Th": {"effective_coordination_number": 5.33, "oxygen_bond_angstrom": 2.322, "share_of_its_oxygens_on_Si": 0.33, "share_of_its_oxygens_on_Hf": 0.56}}, "Si_O_Si_bridges": 43, "oxygens_on_one_Si": 10, "O_O_bonds": 0}, "structure_from_the_learned_potentials": {"cell_angstrom": [10.5, 10.5, 31.0], "elements": "Si O O Si Si Si Si O O Si Si O Si O O O O O O Si O O Si O O O O Si O Si O Si O O O O O O Si O O O Si O Si O Si Si O Si O Si Si O O Si O O O O O O O Si O Si O O O O O O O O O O Hf O O O O O O Hf Hf O Hf Hf Hf Hf O Hf O O Hf Hf Hf O O O O O O Hf Hf O O O O O O O Hf O O Hf O O O O O Hf O Hf O O O O O O O Hf O Hf O Hf Hf O O O Hf O Hf Hf O Ra O O O O O O Ra Ra Th Th O O O Ra O Th O Th", "tags": "11100111110010101000110110011010100010101011100001110010100110110111010111121121121111111211121121112122112111212211122121112212122112112111221111111111111111111111", "positions_angstrom": [[1.118, 0.104, 13.222], [3.507, 4.854, 13.48], [3.396, 7.913, 11.513], [3.596, 3.694, 6.668], [5.059, 10.08, 8.488], [7.072, 4.579, 14.141], [1.889, 7.315, 11.59], [0.987, 9.312, 14.148], [0.429, 7.954, 16.759], [2.539, 1.128, 15.519], [6.963, 6.134, 8.255], [6.933, 4.547, 8.546], [10.034, 9.49, 11.077], [4.485, 0.013, 5.277], [5.99, 4.477, 12.882], [4.47, 0.942, 7.792], [10.323, 4.654, 11.539], [0.477, 1.61, 7.935], [4.698, 9.013, 7.34], [1.615, 8.083, 7.127], [4.739, 9.85, 12.7], [10.162, 5.817, 9.384], [4.222, 6.594, 6.621], [1.58, 6.741, 13.054], [8.038, 3.651, 10.762], [10.227, 4.294, 7.277], [6.672, 10.283, 8.654], [4.674, 8.929, 11.422], [4.186, 2.409, 12.602], [5.058, 1.201, 6.274], [10.176, 0.019, 12.362], [3.952, 9.093, 5.876], [10.016, 10.414, 9.762], [4.401, 7.62, 5.34], [2.312, 8.982, 5.918], [0.42, 6.954, 7.054], [3.322, 10.238, 15.521], [8.428, 6.353, 7.553], [4.302, 3.194, 9.698], [5.656, 6.439, 7.363], [8.581, 8.718, 11.21], [4.059, 3.789, 8.215], [2.812, 1.922, 11.728], [3.304, 1.999, 10.174], [7.211, 3.243, 9.434], [4.502, 2.638, 5.824], [7.608, 0.792, 7.755], [0.862, 3.185, 7.752], [8.03, 2.126, 8.627], [7.468, 7.536, 10.992], [1.307, 4.031, 15.941], [0.777, 4.944, 10.175], [9.959, 5.845, 7.793], [2.048, 3.235, 6.652], [2.229, 0.43, 12.031], [10.395, 0.1, 8.189], [6.058, 8.0, 11.642], [1.39, 3.783, 9.179], [3.802, 5.15, 6.019], [4.57, 9.637, 9.957], [1.758, 3.087, 12.047], [8.996, 0.065, 7.326], [0.746, 8.394, 11.106], [4.468, 4.061, 12.474], [0.916, 9.347, 7.928], [8.689, 4.709, 11.776], [5.807, 2.572, 9.857], [7.032, 7.143, 9.503], [6.688, 1.162, 6.439], [4.274, 4.355, 10.869], [2.917, 7.122, 7.536], [8.105, 6.214, 11.706], [3.948, 2.489, 21.574], [1.365, 3.714, 21.159], [1.74, 4.981, 18.474], [6.823, 0.302, 25.723], [5.499, 2.98, 16.914], [7.33, 3.678, 17.759], [8.752, 6.078, 24.082], [0.175, 6.056, 20.768], [5.412, 5.437, 17.028], [10.017, 4.038, 23.341], [5.672, 1.903, 18.632], [7.544, 2.696, 19.612], [10.396, 4.399, 19.734], [8.371, 10.053, 15.336], [2.162, 2.984, 17.644], [6.632, 5.63, 20.79], [0.227, 2.426, 22.383], [5.35, 5.878, 24.592], [9.173, 7.713, 21.989], [5.696, 2.362, 22.678], [7.158, 9.359, 19.307], [3.663, 9.469, 24.55], [7.374, 10.092, 21.082], [10.43, 6.005, 22.751], [7.689, 7.656, 23.376], [9.535, 2.503, 20.765], [4.861, 8.446, 16.842], [2.502, 1.542, 19.115], [6.735, 4.879, 25.566], [3.037, 7.656, 19.182], [0.455, 7.579, 23.846], [5.583, 9.92, 24.532], [4.382, 8.352, 20.621], [6.388, 8.399, 21.669], [7.496, 2.744, 23.633], [6.441, 6.056, 22.785], [3.948, 3.773, 18.168], [3.4, 7.709, 22.135], [2.074, 2.541, 23.467], [4.408, 9.868, 19.084], [2.827, 0.613, 23.295], [6.148, 7.949, 24.702], [6.462, 1.356, 20.834], [7.41, 5.827, 17.24], [6.201, 3.746, 21.029], [6.468, 0.334, 22.915], [4.708, 4.165, 23.569], [9.379, 10.147, 21.02], [3.596, 6.61, 25.094], [2.907, 4.043, 22.524], [8.393, 4.589, 20.163], [0.253, 0.968, 19.668], [8.631, 9.335, 23.994], [9.975, 0.87, 23.438], [0.825, 9.814, 18.805], [8.987, 2.465, 25.672], [3.908, 10.328, 21.597], [1.923, 5.704, 23.06], [4.543, 1.356, 24.119], [0.796, 5.9, 16.78], [9.628, 5.424, 17.852], [8.265, 0.994, 24.553], [1.517, 1.393, 14.211], [10.256, 9.413, 22.793], [8.389, 4.121, 24.767], [0.298, 2.749, 18.497], [1.208, 0.806, 21.501], [8.66, 1.187, 18.743], [2.546, 7.737, 23.85], [1.541, 9.668, 23.598], [4.234, 1.195, 19.98], [3.791, 5.844, 18.289], [7.154, 6.546, 19.018], [4.375, 7.416, 14.519], [3.532, 2.38, 15.965], [6.13, 1.144, 16.197], [6.695, 3.369, 15.123], [1.455, 1.15, 16.728], [4.807, 6.211, 20.126], [1.907, 5.984, 10.625], [9.541, 7.928, 19.23], [9.264, 2.035, 16.29], [6.541, 9.718, 17.253], [1.258, 4.586, 13.685], [2.754, 6.673, 16.681], [8.018, 7.744, 16.742], [10.355, 5.997, 14.973], [6.508, 0.909, 13.521], [8.499, 4.191, 13.311], [9.541, 8.238, 15.028], [7.222, 5.959, 14.929], [2.62, 9.136, 17.528]]}, "structure_after_r2SCAN": {"cell_angstrom": [10.5, 10.5, 31.0], "elements": "Si O O Si Si Si Si O O Si Si O Si O O O O O O Si O O Si O O O O Si O Si O Si O O O O O O Si O O O Si O Si O Si Si O Si O Si Si O O Si O O O O O O O Si O Si O O O O O O O O O O Hf O O O O O O Hf Hf O Hf Hf Hf Hf O Hf O O Hf Hf Hf O O O O O O Hf Hf O O O O O O O Hf O O Hf O O O O O Hf O Hf O O O O O O O Hf O Hf O Hf Hf O O O Hf O Hf Hf O Ra O O O O O O Ra Ra Th Th O O O Ra O Th O Th", "tags": "11100111110010101000110110011010100010101011100001110010100110110111010111121121121111111211121121112122112111212211122121112212122112112111221111111111111111111111", "positions_angstrom": [[0.998, 0.14, 13.222], [3.494, 4.856, 13.494], [3.358, 7.966, 11.558], [3.596, 3.694, 6.668], [5.059, 10.08, 8.488], [7.064, 4.635, 14.128], [1.866, 7.336, 11.608], [0.73, 9.328, 14.088], [0.371, 7.914, 16.803], [2.372, 1.094, 15.521], [6.963, 6.134, 8.255], [6.933, 4.547, 8.546], [9.994, 9.496, 11.076], [4.485, 0.013, 5.277], [5.984, 4.482, 12.87], [4.47, 0.942, 7.792], [10.322, 4.657, 11.533], [0.477, 1.61, 7.935], [4.698, 9.013, 7.34], [1.615, 8.083, 7.127], [4.826, 9.893, 12.663], [10.172, 5.809, 9.377], [4.222, 6.594, 6.621], [1.555, 6.734, 13.05], [8.048, 3.648, 10.748], [10.227, 4.294, 7.277], [6.672, 10.283, 8.654], [4.673, 8.933, 11.432], [4.181, 2.426, 12.613], [5.058, 1.201, 6.274], [10.128, 0.128, 12.258], [3.952, 9.093, 5.876], [9.974, 10.38, 9.731], [4.401, 7.62, 5.34], [2.312, 8.982, 5.918], [0.42, 6.954, 7.054], [3.059, 10.165, 15.44], [8.428, 6.353, 7.553], [4.286, 3.19, 9.715], [5.656, 6.439, 7.363], [8.544, 8.716, 11.211], [4.059, 3.789, 8.215], [2.803, 1.928, 11.765], [3.299, 1.988, 10.198], [7.204, 3.244, 9.434], [4.502, 2.638, 5.824], [7.608, 0.792, 7.755], [0.862, 3.185, 7.752], [8.03, 2.126, 8.627], [7.437, 7.527, 10.991], [1.201, 3.993, 15.962], [0.791, 4.95, 10.189], [9.959, 5.845, 7.793], [2.048, 3.235, 6.652], [2.214, 0.447, 12.125], [10.395, 0.1, 8.189], [6.009, 7.928, 11.622], [1.39, 3.783, 9.179], [3.802, 5.15, 6.019], [4.561, 9.601, 9.936], [1.747, 3.104, 12.04], [8.996, 0.065, 7.326], [0.711, 8.409, 11.112], [4.455, 4.072, 12.484], [0.916, 9.347, 7.928], [8.693, 4.706, 11.771], [5.797, 2.57, 9.826], [7.035, 7.157, 9.482], [6.688, 1.162, 6.439], [4.27, 4.362, 10.869], [2.917, 7.122, 7.536], [8.102, 6.204, 11.673], [3.856, 2.427, 21.596], [1.273, 3.655, 21.175], [1.68, 4.927, 18.489], [6.73, 0.241, 25.742], [5.454, 2.954, 16.91], [7.246, 3.639, 17.795], [8.66, 6.018, 24.101], [0.093, 6.001, 20.789], [5.365, 5.457, 17.041], [9.924, 3.977, 23.36], [5.61, 1.805, 18.598], [7.472, 2.613, 19.614], [10.311, 4.363, 19.75], [8.232, 10.022, 15.365], [2.084, 2.935, 17.667], [6.551, 5.539, 20.824], [0.13, 2.365, 22.402], [5.257, 5.818, 24.611], [9.077, 7.657, 22.016], [5.599, 2.306, 22.705], [6.95, 9.271, 19.394], [3.57, 9.409, 24.569], [7.282, 10.028, 21.124], [10.335, 5.945, 22.776], [7.596, 7.596, 23.395], [9.441, 2.42, 20.779], [4.836, 8.592, 16.792], [2.434, 1.532, 19.139], [6.642, 4.819, 25.585], [3.012, 7.592, 19.178], [0.362, 7.518, 23.865], [5.49, 9.86, 24.551], [4.32, 8.308, 20.643], [6.277, 8.35, 21.751], [7.404, 2.684, 23.652], [6.36, 5.976, 22.805], [3.898, 3.724, 18.138], [3.328, 7.668, 22.153], [1.982, 2.481, 23.486], [4.263, 9.837, 19.108], [2.734, 0.552, 23.314], [6.055, 7.888, 24.721], [6.369, 1.288, 20.84], [7.356, 5.812, 17.312], [6.099, 3.665, 21.024], [6.375, 0.273, 22.934], [4.616, 4.104, 23.588], [9.294, 10.091, 21.03], [3.503, 6.549, 25.113], [2.808, 3.979, 22.539], [8.31, 4.501, 20.183], [0.184, 0.912, 19.678], [8.538, 9.275, 24.013], [9.882, 0.809, 23.456], [0.804, 9.763, 18.871], [8.894, 2.405, 25.691], [3.838, 10.276, 21.614], [1.83, 5.644, 23.079], [4.45, 1.295, 24.138], [0.748, 5.873, 16.817], [9.558, 5.393, 17.866], [8.172, 0.933, 24.572], [1.3, 1.43, 14.242], [10.162, 9.354, 22.815], [8.296, 4.06, 24.786], [0.209, 2.708, 18.517], [1.131, 0.766, 21.513], [8.548, 1.092, 18.714], [2.453, 7.676, 23.869], [1.448, 9.608, 23.617], [4.164, 1.148, 19.988], [3.741, 5.791, 18.3], [7.087, 6.468, 19.072], [4.374, 7.4, 14.548], [3.39, 2.322, 15.961], [6.005, 1.183, 16.117], [6.707, 3.462, 15.154], [1.332, 1.113, 16.767], [4.746, 6.129, 20.145], [1.904, 6.025, 10.601], [9.463, 7.91, 19.269], [9.225, 2.074, 16.308], [6.513, 9.82, 17.304], [1.242, 4.584, 13.734], [2.715, 6.621, 16.69], [7.942, 7.735, 16.826], [10.354, 5.993, 14.976], [6.534, 1.025, 13.562], [8.488, 4.194, 13.305], [9.417, 8.183, 15.116], [7.224, 6.054, 14.838], [2.55, 9.094, 17.542]]}, "run_times": ["melt and quench of 2 cells with the learned potential PET-MAD, 64 runs (164 atoms): 2,146 to 8,077 s each on 4 vCPUs (AMD EPYC, Intel Xeon).", "r²SCAN relaxation, 128 runs (164 atoms): 296 to 2,464 s each on 16 vCPUs (AMD EPYC, Intel Xeon).", "HSE06 single point, 4 runs (164 atoms): 992 to 1,272 s each on 16 vCPUs (Intel Xeon)."]}